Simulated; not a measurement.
{"subject": "A step of wet etching: the Cd–Te bond of Cd(OH)(H₂O)₂–TeH, attacked in water by H₃PO₄, with 3 further water molecules", "context": "The cluster is a free molecule that stands for one site of CdTe, with no lattice to hold it. A metal starts with at most four neighbours here, fewer than it has in many solids, and so may react far more easily than its film. Its levels include its uptake of water, which is taken to be fast, so they aren't like for like with a nonmetal's. It can take up only the case's own few waters, which it shares with any second metal, so it may still have too few. The etchant is met in hot phosphoric acid. Clusters and etchants are crossed systematically, so this needn't be a workable etch, and one step's rate isn't a film's etch rate.", "cluster_smiles": "[OH][Cd:1](<-[OH2])(<-[OH2])[TeH:2]", "etchant_smiles": "[OH:3]P(O)(O)=O", "numbered_atoms": "1 is the centre, 2 leaves it, and 3 or an atom like it attacks. Protons on N, O, S and halogens are free to move, so the names are of the starting forms.", "total_charge": 0, "method": {"search": "A learned potential (OrbMol-v2), with a correction for the solvent that we fitted to DFT, searched at random for the complexes, intermediates and saddles, with protons passing directly or by way of the other molecules. It kept only paths on which the named etchant breaks the named bond, though a water may bind the centre too, and which leave the cluster's other bonds whole. So an attack by another of the molecules, on another bond or on a capping group may be faster. Most of that search ran on a quicker network that we taught to copy the potential, which then refined the lowest. A second search tried more of the waters on each metal, and other ways of sharing them and their protons, at the minima and saddles of the likelier paths, and a third did so again at those that then seemed to decide the barrier. DFT converged those that seemed clearly lower, and ωB97M-V chose among them. B3LYP-D4 binds each of a metal's ligands about 10 kJ/mol more weakly than ωB97M-V. That, and its liking for H₃O⁺, were then allowed for in choosing those forms, the paths and the side wells. All structures are closed shells, so no path by way of radicals, or of the solid's own electrons and holes, was searched.", "structures_and_vibrations": "B3LYP-D4 in PySCF, in a C-PCM continuum of water with SMD's radii (but at least 2 Å for metals), then converged the lowest candidates, followed each saddle downhill to both its ends by relaxations in short steps, and gave the vibrations, by differences of its forces. Its basis is def2-SVP on H to F, and def2-TZVP on heavier atoms without the main groups' f functions, with diffuse functions on N, chalcogens and halogens. Every structure, vibration and energy here is from DFT or beyond. ", "energies": "Final energies are single points by PySCF, in the def2-TZVPD basis with density fitting, in SMD's continuum of water at 25 °C, with SMD18's radii for Br and I and at least 2 Å for each metal. Elements past Kr have def2's scalar-relativistic core potentials, and there is no other relativity, no spin–orbit coupling and no counterpoise correction. The second continuum is C-PCM, with 1.2 times the van der Waals radii (1.32 Å for H, and at least 2.4 Å for metals) and no surface tensions. The values in a vacuum are on the same structures. There most ions with two or more negative charges don't bind their last electrons, which only the basis holds in. CCSD(T) is a composite estimate of its basis limit in a vacuum, with ωB97M-V's solvation energy added: Hartree–Fock in quadruple zeta, MP2's correlation extrapolated from triple and quadruple zeta (both by PySCF), and Psi4's DLPNO-CCSD(T) less its local MP2 in triple zeta, with its normal cut-offs, but for a tight one on pairs and looser ones on triples. The bases are jun-cc-pV(n+d)Z for H, B to F and Al to Cl, cc-pwCVnZ for the d block, and aug-cc-pwCVnZ less its highest diffuse shell for the heavier p block, with core potentials from Cu on. The d block's outer cores and the heavier p block's d shells are correlated, and other cores are frozen. On 14 small reactions of ours, the local approximation was 0.014 eV (0.6% of their mean size) from canonical CCSD(T) on average, and at most 0.04 eV (3%), and bound every complex a little too weakly.", "charges_and_bond_orders": "Charges, Wiberg's bond orders (both in intrinsic atomic orbitals) and frontier levels are ωB97M-V's in SMD. Atoms are numbered by their lines in that point's own structure, and angles are in degrees.", "free_energies": "A free energy adds to each method's energy the zero-point and thermal terms of a rigid rotor and harmonic oscillator, with Grimme's free-rotor entropy for soft modes, at 1 mol/L. Each state is the lowest arrangement that was found for it, with no symmetry number or entropy of conformers, so values are for one bond. Changes of conformer and of hydrogen bonds, the moves of protons away from an intermediate's centre or within the reactants' and products' complexes, and a metal's uptake of water are all taken to be fast.", "barriers_and_rates": "The barrier is the largest rise in free energy along the path, from the separate reactants, their complex, or any intermediate that is reached before that rise's top. B3LYP-D4, with estimated thermal terms, judges which minima off the path are so reached. But where such a minimum seemed deep enough to raise the barrier, and its way in lay within about 30 kJ/mol of that top, ωB97M-V at 25 °C settles it for all methods. Every method's barrier is along the path that is lowest by ωB97M-V, which needn't be its own lowest. Rates are Eyring's, with no tunnelling or recrossing. The continuum is that of pure water at 25 °C at every temperature, which is a rough stand-in for a hot or concentrated bath, and its own entropy is counted in the energy. Bringing molecules together costs a gas's entropy here, so a barrier from the separate reactants probably grows too fast with temperature, by roughly 15 kJ/mol in 100 K, and these rates give no reliable activation energy."}, "known_errors": "These calculations missed their check against measurements, in every method. On 31 measured rates of molecules in water, ωB97M-V's barriers are 13 kJ/mol (17%) off on average, which is over a hundredfold in rate. It orders 49 of 53 clearly different pairs of molecules' rates rightly, but its differences are about as far off as the measured ones are large. Against 19 etch rates of Si, Ge and their compounds, each taken as one site's barrier, it's 27 kJ/mol (30%) off, and orders only 16 of 21 clear pairs rightly, so it doesn't predict selectivities. Its 22 activation energies are 30 kJ/mol (51%) too low on average. No molecule tested an oxidation, fluoride's attack on Si, or any bond of Si or Ge but Si–O, and nothing tested HfO₂, ZrO₂, a low-k film or any III–V compound but AlN. For metals, ωB97M-V's barriers are 15 kJ/mol (29%) too low on average for eight exchanges on dissolved Al and Ga. Against nine etch rates of metals' oxides they are 44 (54%) too low, and order only 8 of 14 clear pairs rightly. In our own tests, three new searches in place of the one, with an earlier and less thorough way of following them up, moved 102 barriers by 4 kJ/mol (6%) on average, 13 of them by over 10, and by at most 26. Converging and vibrating the structures again in a triple-zeta basis on every atom moved 21 smaller cases' barriers by 1.2 kJ/mol (1.4%) on average, and by at most 4. The forces leave out the grid's response. Adding it, on a finer grid, moved 34 structures' free energies by 0.3 kJ/mol on average (0.4% of a typical barrier), and by at most 3.", "separate_reactants": {"about": "The zero of every level is the cluster alone at 1 mol/L, and the etchant together with its waters at 1 mol/L, each in the continuum. Its metal has taken up no more water there, so the other levels include any that it then binds.", "cluster": {"centre": "Cd2", "centre's_charge": 1.39, "centre's_neighbours": [{"atoms": "Cd2–Te5", "group": "TeH, which leaves", "length_ang": 2.72, "bond_order": 0.5, "charge": -0.61}, {"atoms": "Cd2–O1", "group": "OH₂", "length_ang": 2.424, "bond_order": 0.06, "charge": -0.82, "hydrogen_bonds_accepted": 0, "angle_from_the_leaving_atom": 108}, {"atoms": "Cd2–O3", "group": "OH₂", "length_ang": 2.43, "bond_order": 0.06, "charge": -0.82, "hydrogen_bonds_accepted": 0, "angle_from_the_leaving_atom": 108}, {"atoms": "Cd2–O4", "group": "OH", "length_ang": 2.118, "bond_order": 0.23, "charge": -1.2, "hydrogen_bonds_accepted": 0, "angle_from_the_leaving_atom": 150}], "highest_filled_eV": -8.084, "lowest_empty_eV": 0.487, "imaginary_modes_counted_as_real_per_cm": ["129i", "20i"]}, "etchant_with_its_waters": {"molecules": "H₃PO₄ + 3 H₂O", "highest_filled_eV": -11.023, "imaginary_modes_counted_as_real_per_cm": ["14i"]}}, "mechanism": "binding first: the metal takes a new group, beside its waters or in place of one, and the bond breaks afterwards", "lowest_path_found": [{"point": "the reactants' complex", "molecules": "CdTeH₉O₄⁺ + H₂PO₄⁻ + 2 H₂O", "free_energy_at_25_C_kJ_per_mol": {"ωB97M-V": -49.2, "PBE0-D3(BJ)": -50.3, "r²SCAN-D4": -55.1, "LC-ωPBE-D3(BJ)": -44.7, "ωB97M-V in C-PCM": -61.4}, "energy_without_thermal_terms_by_ωB97M-V_kJ_per_mol": -142.1, "centre": "Cd2", "centre's_charge": 1.42, "centre's_neighbours": [{"atoms": "Cd2–Te5", "group": "TeH, which leaves", "length_ang": 2.735, "bond_order": 0.49, "charge": -0.63}, {"atoms": "Cd2–O1", "group": "OH₂", "length_ang": 2.438, "bond_order": 0.07, "charge": -0.83, "hydrogen_bonds_accepted": 0, "angle_from_the_leaving_atom": 106}, {"atoms": "Cd2–O4", "group": "OH₂", "length_ang": 2.328, "bond_order": 0.1, "charge": -0.84, "hydrogen_bonds_accepted": 0, "angle_from_the_leaving_atom": 131}, {"atoms": "Cd2–O12", "group": "OH₂", "length_ang": 2.323, "bond_order": 0.1, "charge": -0.84, "hydrogen_bonds_accepted": 0, "angle_from_the_leaving_atom": 128}, {"atoms": "Cd2–O13", "group": "OH₂", "length_ang": 2.497, "bond_order": 0.06, "charge": -0.79, "hydrogen_bonds_accepted": 1, "angle_from_the_leaving_atom": 100}]}, {"point": "saddle 1", "what": "Between the two ends of its descents, Cd2–O10 forms.", "unstable_mode_per_cm": "47i", "that_mode_mostly_changes": ["Cd2–O10"], "free_energy_at_25_C_kJ_per_mol": {"ωB97M-V": -40.3, "PBE0-D3(BJ)": -37.8, "r²SCAN-D4": -44.4, "LC-ωPBE-D3(BJ)": -37.1, "ωB97M-V in C-PCM": -58.3}, "energy_without_thermal_terms_by_ωB97M-V_kJ_per_mol": -122.5, "centre": "Cd2", "centre's_charge": 1.45, "centre's_neighbours": [{"atoms": "Cd2–Te5", "group": "TeH, which leaves", "length_ang": 2.792, "bond_order": 0.42, "charge": -0.68}, {"atoms": "Cd2–O1", "group": "OH₂", "length_ang": 2.386, "bond_order": 0.09, "charge": -0.83, "hydrogen_bonds_accepted": 0, "angle_from_the_leaving_atom": 101}, {"atoms": "Cd2–O4", "group": "OH₂", "length_ang": 2.454, "bond_order": 0.07, "charge": -0.82, "hydrogen_bonds_accepted": 0, "angle_from_the_leaving_atom": 105}, {"atoms": "Cd2–O10", "group": "O(P)", "length_ang": 2.666, "bond_order": 0.04, "charge": -1.05, "hydrogen_bonds_accepted": 2, "angle_from_the_leaving_atom": 166}, {"atoms": "Cd2–O12", "group": "OH₂", "length_ang": 2.359, "bond_order": 0.09, "charge": -0.82, "hydrogen_bonds_accepted": 0, "angle_from_the_leaving_atom": 112}, {"atoms": "Cd2–O13", "group": "OH₂", "length_ang": 2.393, "bond_order": 0.09, "charge": -0.84, "hydrogen_bonds_accepted": 0, "angle_from_the_leaving_atom": 96}]}, {"point": "intermediate 1", "what": "an intermediate with the bond whole, and a new group other than water on the metal", "molecules": "CdTeH₇PO₆ + 4 H₂O", "free_energy_at_25_C_kJ_per_mol": {"ωB97M-V": -60.1, "PBE0-D3(BJ)": -65.3, "r²SCAN-D4": -66.4, "LC-ωPBE-D3(BJ)": -59.0, "ωB97M-V in C-PCM": -67.6}, "energy_without_thermal_terms_by_ωB97M-V_kJ_per_mol": -147.1, "centre": "Cd2", "centre's_charge": 1.4, "centre's_neighbours": [{"atoms": "Cd2–Te5", "group": "TeH, which leaves", "length_ang": 2.711, "bond_order": 0.55, "charge": -0.59}, {"atoms": "Cd2–O4", "group": "OH₂", "length_ang": 2.341, "bond_order": 0.09, "charge": -0.83, "hydrogen_bonds_accepted": 0, "angle_from_the_leaving_atom": 126}, {"atoms": "Cd2–O10", "group": "O(P)", "length_ang": 2.263, "bond_order": 0.1, "charge": -1.1, "hydrogen_bonds_accepted": 1, "angle_from_the_leaving_atom": 125}, {"atoms": "Cd2–O13", "group": "OH₂", "length_ang": 2.297, "bond_order": 0.1, "charge": -0.85, "hydrogen_bonds_accepted": 0, "angle_from_the_leaving_atom": 123}]}, {"point": "saddle 2", "what": "Between the two ends of its descents, Cd2–O11 forms and Cd2–Te5 breaks.", "unstable_mode_per_cm": "60i", "that_mode_mostly_changes": ["Cd2–Te5"], "free_energy_at_25_C_kJ_per_mol": {"ωB97M-V": -8.2, "PBE0-D3(BJ)": 4.1, "r²SCAN-D4": -7.1, "LC-ωPBE-D3(BJ)": -2.9, "ωB97M-V in C-PCM": -17.7}, "energy_without_thermal_terms_by_ωB97M-V_kJ_per_mol": -78.6, "centre": "Cd2", "centre's_charge": 1.56, "centre's_neighbours": [{"atoms": "Cd2–Te5", "group": "TeH, which leaves", "length_ang": 3.53, "bond_order": 0.09, "charge": -0.71}, {"atoms": "Cd2–O1", "group": "OH₂", "length_ang": 2.415, "bond_order": 0.08, "charge": -0.8, "hydrogen_bonds_accepted": 0, "angle_from_the_leaving_atom": 128}, {"atoms": "Cd2–O3", "group": "OH₂", "length_ang": 2.454, "bond_order": 0.08, "charge": -0.82, "hydrogen_bonds_accepted": 0, "angle_from_the_leaving_atom": 141}, {"atoms": "Cd2–O9", "group": "O(P)", "length_ang": 2.285, "bond_order": 0.13, "charge": -1.12, "hydrogen_bonds_accepted": 0, "angle_from_the_leaving_atom": 77}, {"atoms": "Cd2–O11", "group": "OH₂", "length_ang": 2.373, "bond_order": 0.1, "charge": -0.81, "hydrogen_bonds_accepted": 0, "angle_from_the_leaving_atom": 69}, {"atoms": "Cd2–O12", "group": "OH₂", "length_ang": 2.338, "bond_order": 0.12, "charge": -0.83, "hydrogen_bonds_accepted": 0, "angle_from_the_leaving_atom": 74}, {"atoms": "Cd2–O13", "group": "OH₂", "length_ang": 2.422, "bond_order": 0.08, "charge": -0.8, "hydrogen_bonds_accepted": 0, "angle_from_the_leaving_atom": 125}], "other_imaginary_modes_counted_as_real_per_cm": ["75i", "56i"]}, {"point": "the products' complex", "molecules": "CdH₁₂PO₉⁺ + TeH⁻ + H₂O", "free_energy_at_25_C_kJ_per_mol": {"ωB97M-V": -11.4, "PBE0-D3(BJ)": -2.3, "r²SCAN-D4": -11.3, "LC-ωPBE-D3(BJ)": -9.8, "ωB97M-V in C-PCM": -17.2}, "energy_without_thermal_terms_by_ωB97M-V_kJ_per_mol": -82.2, "centre": "Cd2", "centre's_charge": 1.59, "centre's_neighbours": [{"atoms": "Cd2–Te5", "group": "TeH, which leaves", "length_ang": 4.751, "bond_order": 0, "charge": -0.74}, {"atoms": "Cd2–O1", "group": "OH₂", "length_ang": 2.367, "bond_order": 0.1, "charge": -0.8, "hydrogen_bonds_accepted": 0}, {"atoms": "Cd2–O3", "group": "OH₂", "length_ang": 2.358, "bond_order": 0.11, "charge": -0.82, "hydrogen_bonds_accepted": 0}, {"atoms": "Cd2–O4", "group": "OH₂", "length_ang": 2.371, "bond_order": 0.1, "charge": -0.8, "hydrogen_bonds_accepted": 0}, {"atoms": "Cd2–O9", "group": "O(P)", "length_ang": 2.267, "bond_order": 0.13, "charge": -1.12, "hydrogen_bonds_accepted": 0}, {"atoms": "Cd2–O12", "group": "OH₂", "length_ang": 2.322, "bond_order": 0.12, "charge": -0.83, "hydrogen_bonds_accepted": 0}, {"atoms": "Cd2–O13", "group": "OH₂", "length_ang": 2.334, "bond_order": 0.11, "charge": -0.81, "hydrogen_bonds_accepted": 0}]}], "barrier": {"at_25_C_kJ_per_mol": {"ωB97M-V": 51.9, "PBE0-D3(BJ)": 69.4, "r²SCAN-D4": 59.3, "LC-ωPBE-D3(BJ)": 56.1, "ωB97M-V in C-PCM": 50.4}, "range_over_the_methods_kJ_per_mol": 19.0, "that_range_as_percent_of_ωB97M-V's_barrier": 37, "by_ωB97M-V_it_runs": "from intermediate 1 to saddle 2", "its_parts_by_ωB97M-V_kJ_per_mol": {"energy_in_a_vacuum": 100.5, "the_continuum": -32.0, "zero_point_energy": -12.0, "thermal_enthalpy": 5.3, "minus_T_times_entropy": -9.9}, "the_same_rise_by_the_structures'_B3LYP-D4_kJ_per_mol": 75.1}, "rates": [{"celsius": 25, "barrier_by_ωB97M-V_kJ_per_mol": 51.9, "log10_of_the_rate_per_second_with_1_mol_per_L_of_etchant": {"ωB97M-V": 3.7, "PBE0-D3(BJ)": 0.6, "r²SCAN-D4": 2.4, "LC-ωPBE-D3(BJ)": 3.0, "ωB97M-V in C-PCM": 4.0}}, {"celsius": 80, "barrier_by_ωB97M-V_kJ_per_mol": 50.3, "log10_of_the_rate_per_second_with_1_mol_per_L_of_etchant": {"ωB97M-V": 5.4, "PBE0-D3(BJ)": 2.8, "r²SCAN-D4": 4.3, "LC-ωPBE-D3(BJ)": 4.8, "ωB97M-V in C-PCM": 5.7}}, {"celsius": 160, "barrier_by_ωB97M-V_kJ_per_mol": 47.9, "log10_of_the_rate_per_second_with_1_mol_per_L_of_etchant": {"ωB97M-V": 7.2, "PBE0-D3(BJ)": 5.1, "r²SCAN-D4": 6.3, "LC-ωPBE-D3(BJ)": 6.7, "ωB97M-V in C-PCM": 7.4}}], "another_path": {"mechanism": "direct: no adduct of the new group was found to lie on the path", "points": ["the reactants' complex", {"point": "saddle 3", "what": "Between the two ends of its descents, Cd2–O1 forms, Cd2–O9 forms and Cd2–Te5 breaks.", "unstable_mode_per_cm": "57i", "that_mode_mostly_changes": ["Cd2–Te5"], "free_energy_at_25_C_kJ_per_mol": {"ωB97M-V": -4.2, "PBE0-D3(BJ)": 7.9, "r²SCAN-D4": -3.6, "LC-ωPBE-D3(BJ)": 1.1, "ωB97M-V in C-PCM": -13.0}, "energy_without_thermal_terms_by_ωB97M-V_kJ_per_mol": -77.3, "centre": "Cd2", "centre's_charge": 1.57, "centre's_neighbours": [{"atoms": "Cd2–Te5", "group": "TeH, which leaves", "length_ang": 3.541, "bond_order": 0.09, "charge": -0.71}, {"atoms": "Cd2–O1", "group": "OH₂", "length_ang": 2.384, "bond_order": 0.1, "charge": -0.81, "hydrogen_bonds_accepted": 0, "angle_from_the_leaving_atom": 68}, {"atoms": "Cd2–O3", "group": "OH₂", "length_ang": 2.446, "bond_order": 0.08, "charge": -0.82, "hydrogen_bonds_accepted": 0, "angle_from_the_leaving_atom": 141}, {"atoms": "Cd2–O9", "group": "O(P)", "length_ang": 2.293, "bond_order": 0.12, "charge": -1.12, "hydrogen_bonds_accepted": 0, "angle_from_the_leaving_atom": 76}, {"atoms": "Cd2–O11", "group": "OH₂", "length_ang": 2.327, "bond_order": 0.12, "charge": -0.83, "hydrogen_bonds_accepted": 0, "angle_from_the_leaving_atom": 75}, {"atoms": "Cd2–O12", "group": "OH₂", "length_ang": 2.395, "bond_order": 0.09, "charge": -0.8, "hydrogen_bonds_accepted": 0, "angle_from_the_leaving_atom": 116}, {"atoms": "Cd2–O13", "group": "OH₂", "length_ang": 2.44, "bond_order": 0.08, "charge": -0.8, "hydrogen_bonds_accepted": 0, "angle_from_the_leaving_atom": 135}]}, "the products' complex"], "barrier_at_25_C_kJ_per_mol": {"ωB97M-V": 55.9, "PBE0-D3(BJ)": 73.2, "r²SCAN-D4": 62.8, "LC-ωPBE-D3(BJ)": 60.1, "ωB97M-V in C-PCM": 54.6}}, "net_reaction": {"about": "That bond's reaction with the neutral reagent, between separate molecules in the continuum with no explicit water, each at 1 mol/L but for water, which is pure. The form of O=P(O)(O)[O][Cd]([OH])(<-[OH2])<-[OH2] that is used has O(P) and OH₂(Cd) in place of the named form's OH(Cd) and OH(P), since none was found that is clearly lower by ωB97M-V. Against eight measured equilibria, ωB97M-V's net reactions are 28 kJ/mol (109%) too favourable for the four in which HF replaces a borate's OH, and 6 (47%) off on average for the rest.", "smiles": "O=P(O)(O)O + [OH][Cd](<-[OH2])(<-[OH2])[TeH] >> O=P(O)(O)[O][Cd]([OH])(<-[OH2])<-[OH2] + [TeH2]", "free_energy_at_25_C_kJ_per_mol": {"ωB97M-V": 21.4, "PBE0-D3(BJ)": 29.1, "r²SCAN-D4": 23.1, "LC-ωPBE-D3(BJ)": 16.8, "CCSD(T)": 25.9, "ωB97M-V in C-PCM": 46.2}, "energy_without_thermal_terms_by_ωB97M-V_kJ_per_mol": 3.7}, "starts_in_the_search": 9325, "doubts": ["Some of these results are doubtful; see the notes after them."], "series": ["Cd(OH)(H₂O)₂ bound to a chalcogen, in which what changes is the group that leaves", "Cd(OH)(H₂O)₂–TeH with each etchant"], "structures_ang": {"the separate cluster": ["O 1.223 1.472 0.033", "Cd -0.335 -0.286 0.630", "O -0.060 -0.967 -1.686", "O 1.153 -1.605 1.361", "Te -2.796 0.845 0.886", "H 2.083 1.330 0.463", "H -0.925 -1.140 -2.092", "H 0.412 -1.815 -1.740", "H 0.912 2.325 0.378", "H 0.838 -2.005 2.184", "H -2.505 1.846 -0.415"], "the reactants' complex": ["O 1.579 0.179 -2.862", "Cd 1.620 -0.986 -0.721", "O 0.186 2.311 -1.888", "O 1.793 1.196 0.069", "Te 3.497 -2.959 -0.977", "O -0.227 1.088 1.871", "P -1.600 1.210 1.253", "O -2.327 2.546 1.753", "O -2.559 0.076 1.831", "O -1.665 1.238 -0.253", "O -1.581 -2.338 1.224", "O -0.660 -1.137 -1.142", "O 0.905 -1.361 1.642", "H -0.652 -2.252 1.542", "H -2.252 2.709 2.709", "H -0.566 2.021 -1.308", "H 1.107 1.256 0.784", "H 1.433 1.776 -0.637", "H 4.012 -2.364 -2.447", "H 0.523 -0.481 1.896", "H -0.022 3.204 -2.198", "H 1.099 -0.355 -3.514", "H -2.247 -0.857 1.642", "H -1.932 -3.166 1.586", "H -1.051 -0.253 -0.921", "H -1.066 -1.739 -0.483", "H 1.637 -1.534 2.253", "H 1.016 0.973 -2.702"], "saddle 1": ["O 0.849 -0.071 -2.444", "Cd 1.531 -0.959 -0.337", "O -1.172 1.560 -1.712", "O 2.422 1.267 0.188", "Te 3.760 -2.451 -1.111", "O -0.360 -0.096 3.008", "P -0.971 0.717 1.909", "O -1.244 2.166 2.550", "O -2.426 0.185 1.550", "O -0.162 0.856 0.636", "O -2.623 -0.590 -0.976", "O -0.465 -2.210 -0.459", "O 1.574 -1.591 1.970", "H -3.465 -0.849 -1.379", "H -1.664 2.797 1.941", "H -2.300 0.212 -1.453", "H 3.022 1.212 0.948", "H 1.535 1.470 0.563", "H 3.733 -1.836 -2.661", "H 0.891 -1.043 2.448", "H -0.827 1.491 -0.782", "H 0.154 0.625 -2.332", "H -2.554 -0.117 0.603", "H -1.351 2.496 -1.885", "H -1.263 -1.670 -0.679", "H -0.655 -2.601 0.409", "H 2.429 -1.344 2.353", "H 1.602 0.372 -2.865"], "intermediate 1": ["O -2.829 1.373 -2.178", "Cd 2.138 -0.721 -0.292", "O -1.389 -1.031 -2.079", "O 2.960 1.059 0.986", "Te 3.507 -2.086 -2.192", "O 0.465 2.055 1.363", "P -0.426 1.403 0.340", "O -1.238 2.537 -0.408", "O -1.545 0.534 1.062", "O 0.295 0.533 -0.684", "O -1.395 -2.052 0.469", "O 0.905 0.211 3.395", "O 1.159 -1.742 1.518", "H -1.472 -1.944 -0.509", "H -1.863 2.165 -1.108", "H -1.012 -1.443 -2.871", "H 2.139 1.588 1.162", "H 3.541 1.632 0.460", "H 3.467 -0.777 -3.224", "H 0.249 -1.970 1.219", "H -0.665 -0.478 -1.686", "H -2.409 0.488 -2.283", "H -1.514 -0.452 0.888", "H -2.113 -2.643 0.743", "H 0.116 0.111 3.949", "H 0.694 0.950 2.778", "H 1.040 -1.073 2.244", "H -2.803 1.774 -3.061"], "saddle 2": ["O -0.737 2.937 0.780", "Cd -0.608 0.793 -0.324", "O -0.892 0.103 2.013", "O -0.125 -3.047 1.187", "Te 1.197 -0.069 -3.233", "O 3.724 0.040 1.465", "P 2.280 -0.367 0.904", "O 1.603 -1.111 2.020", "O 1.568 0.854 0.370", "O 2.587 -1.365 -0.304", "O -1.139 2.239 -2.131", "O -1.109 -1.449 -0.757", "O -3.021 0.911 -0.151", "H -0.127 2.959 1.535", "H -1.582 -0.574 2.090", "H -0.046 -0.371 2.196", "H 0.348 -3.815 0.833", "H 0.578 -2.441 1.527", "H 0.150 -1.265 -3.746", "H 4.273 0.536 0.834", "H -0.432 3.647 0.193", "H 2.200 -1.069 -1.174", "H -2.069 2.116 -2.383", "H -0.616 1.786 -2.831", "H -0.750 -2.066 -0.061", "H -0.603 -1.651 -1.563", "H -3.372 0.107 0.265", "H -3.278 1.631 0.447"], "the products' complex": ["O -1.413 2.960 -0.714", "Cd -0.040 1.054 -0.426", "O -1.855 -0.140 0.492", "O 1.772 2.306 -1.303", "Te -2.005 -2.761 -2.466", "O 2.302 -2.488 1.355", "P 1.006 -2.034 0.536", "O -0.124 -1.964 1.528", "O 1.295 -0.769 -0.239", "O 0.812 -3.256 -0.469", "O 0.057 -0.020 3.420", "O 0.471 1.947 1.656", "O -0.668 0.496 -2.603", "H -0.988 3.762 -0.368", "H -2.305 -0.577 -0.252", "H -1.374 -0.875 0.950", "H 1.706 2.382 -2.269", "H 2.615 1.848 -1.148", "H -2.986 -2.570 -1.127", "H 3.133 -2.459 0.851", "H -1.581 3.150 -1.651", "H 0.022 -3.146 -1.074", "H 0.800 -0.208 4.013", "H 0.019 -0.789 2.797", "H 1.401 2.222 1.692", "H 0.370 1.245 2.360", "H -1.357 1.088 -2.945", "H -1.086 -0.405 -2.595"], "saddle 3": ["O -1.318 2.047 -2.146", "Cd -0.557 0.778 -0.277", "O -0.931 -0.059 1.990", "O -0.359 -3.161 0.860", "Te 1.396 0.143 -3.162", "O 3.651 -0.345 1.630", "P 2.227 -0.629 0.954", "O 1.462 -1.453 1.952", "O 1.592 0.668 0.514", "O 2.564 -1.511 -0.333", "O -1.166 -1.358 -0.971", "O -0.347 2.974 0.655", "O -2.941 1.076 0.149", "H -1.176 2.997 -1.993", "H -1.676 -0.679 2.008", "H -0.131 -0.611 2.153", "H 0.368 -2.639 1.282", "H 0.074 -3.935 0.469", "H 0.402 -1.024 -3.826", "H 4.255 0.186 1.084", "H -0.616 1.780 -2.781", "H 2.242 -1.104 -1.187", "H -0.874 -2.054 -0.318", "H -0.627 -1.512 -1.767", "H 0.104 2.928 1.514", "H -1.216 3.362 0.849", "H -3.111 1.322 1.073", "H -3.292 1.813 -0.375"]}, "notes_on_the_results": {"doubts": ["For the separate cluster: a further imaginary mode of 129i cm⁻¹ remained, though it was pushed along that mode and relaxed again."]}, "run_times": ["search by a learned potential (OrbMol-v2) plus a model of solvation (28 atoms): 1,027 s on 32 vCPUs (AMD EPYC).", "convergence of saddles, with the descents to their ends, by B3LYP-D4 in C-PCM water, in PySCF, 8 runs (28 atoms): 428 to 1,910 s each on 16 vCPUs (AMD EPYC, Intel Xeon).", "relaxation of the lowest candidates by B3LYP-D4 in C-PCM water, in PySCF, 5 runs (28 atoms): 571 to 749 s each on 16 vCPUs (AMD EPYC, Intel Xeon).", "search by a learned potential (OrbMol-v2) plus a model of solvation, 8 runs (11 to 28 atoms): 84 to 1,702 s each on 16 vCPUs (AMD EPYC, Intel Xeon).", "vibrations by B3LYP-D4 in C-PCM water, in PySCF, 7 runs (28 atoms): 632 to 1,396 s each on 32 vCPUs (AMD EPYC, Intel Xeon).", "def2-TZVPD single points in PySCF, in four functionals in SMD water, and in ωB97M-V also in C-PCM and a vacuum, 12 runs (28 atoms): 711 to 1,044 s each on 8 vCPUs (AMD EPYC, Intel Xeon).", "relaxation of the lowest candidates by B3LYP-D4 in C-PCM water, in PySCF, 6 runs (3 to 17 atoms): 14 to 276 s each on 4 vCPUs (AMD EPYC, Intel Xeon).", "vibrations by B3LYP-D4 in C-PCM water, in PySCF, 3 runs (3 to 11 atoms): 7 to 253 s each on 4 vCPUs (AMD EPYC).", "vibrations by B3LYP-D4 in C-PCM water, in PySCF, 3 runs (16 to 17 atoms): 212 to 347 s each on 16 vCPUs (AMD EPYC).", "def2-TZVPD single points in PySCF, in four functionals in SMD water, and in ωB97M-V also in C-PCM and a vacuum, 6 runs (3 to 17 atoms): 14 to 370 s each on 4 vCPUs (AMD EPYC, Intel Xeon).", "search by a learned potential (OrbMol-v2) plus a model of solvation, 2 runs (3 to 8 atoms): 13 to 161 s each on 4 vCPUs (AMD EPYC).", "relaxation of the lowest candidates by B3LYP-D4 in C-PCM water, in PySCF, 5 runs (16 atoms): 88 to 429 s each on 8 vCPUs (AMD EPYC)."]}